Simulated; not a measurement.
{"formula": "CuMgF5", "space_group": "Immm", "property": "effective masses", "method": {"name": "r²SCAN without spin–orbit coupling or phonons, as the bare bands' conductivity masses, averaged over each edge's carriers at 300 K", "program": "The DFT code and BoltzTraP2 26.3.1", "known_error": "We have no test on magnets or on bands as narrow as its holes', whose masses depend strongly on the functional, and whose real carriers often hop as small polarons."}, "notes": ["A carrier's mass is the harmonic mean over directions.", "The distance to the next band is the least at one k-point, among the states within 0.1 eV of the edge.", "The masses are averaged over magnetic domains.", "The moments are held in their order, which a real crystal may have lost at 300 K. Another order, even of nearly the same energy, can halve or double a heavy mass.", "The remaining notes are on the crystal's structure and ground state.", "r²SCAN can choose the wrong magnetic order, or give one to a crystal that really has none."], "caution": "Some of these results are doubtful; see the notes after them.", "values": {"electron_mass_mₑ": 2.8, "electron_masses_by_direction_mₑ": {"along a": 1.1, "along b": 11, "along c": 19}, "electron_density_of_states_mass_mₑ": 7.0, "effective_density_of_conduction_states_at_300_K_per_cm3": 4.6e+20, "distance_to_the_next_conduction_band_of_its_spin_eV": 0.07, "hole_mass_mₑ": 3.9, "hole_masses_by_direction_mₑ": {"along b": 1.6, "along c": 10, "along a": 29}, "hole_density_of_states_mass_mₑ": 11, "effective_density_of_valence_states_at_300_K_per_cm3": 8.9e+20, "distance_to_the_next_valence_band_of_its_spin_eV": 0.03}, "structure": {"cell": {"a": 3.64, "b": 6.168, "c": 7.499}, "sites": [["Cu", "2a", 0, 0, 0], ["Mg", "2c", 0.5, 0.5, 0], ["F", "2b", 0, 0.5, 0.5], ["F", "4g", 0, 0.307, 0], ["F", "4i", 0, 0, 0.2479]], "relaxed_in": "r²SCAN", "starting_structure": "a calculated one from the Alexandria database"}, "ground_state": {"method": "r²SCAN", "program": "dft", "energy_above_hull_meV_per_atom": 80, "magnetic_order": "antiferromagnetic"}, "notes_on_the_results": {"notes": ["HSE06 puts a band edge in another valley, so the masses may differ from these.", "The gap of these bands, 1.98 eV, is well under HSE06's, 3.94, but HSE06 can overstate the gaps of such compounds, so either may be the nearer.", "The magnetic cell is twice as large as the crystal's primitive cell. That folds the bands, so the next band can be the same one, brought from another wavevector.", "The remaining notes are on the crystal's structure and ground state.", "Another structure of this formula, one from the Materials Project in space group C2/c, lies 21 meV per atom below the crystal.", "Without a U, the gap in r²SCAN of a compound with moments on an open d shell can be several times too narrow."]}, "run_times": {"this_property": ["r²SCAN single point with band energies, 6 runs (14 atoms, 243 k-points, spin-polarised): from 5 s (bands at 2 k-points) to 38 s (bands at 320 k-points) on 16 vCPUs, summing to 1.9 min.", "BoltzTraP2, band interpolation and Boltzmann transport (14 atoms, 16 bands, 630 irreducible k-points): 15 s on 4 vCPUs (AMD EPYC).", "Together these used 32 vCPU-minutes."]}}